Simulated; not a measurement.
{"formula": "LuBiO3", "space_group": "R3c", "property": "quasiparticle band gap", "method": {"name": "G₀W₀ from r²SCAN with the DFT code's correction for the incomplete basis and the self-energy's off-diagonal terms, without phonons or spin–orbit coupling, but for the values that name the coupling", "program": "The DFT code, with the basis correction and the off-diagonal terms from", "known_error": "In our tests on 3 compounds of Lu, G₀W₀ from r²SCAN with the basis correction and the self-energy's diagonal alone was 0.5 eV (8%) wider than the one measured band gap, of 5.79 eV. It lay from 0 to 0.12 eV below the 2 measured optical gaps, which excitons can lower, and differed from them by 4% in the median. Spin–orbit coupling was included in 2 of those tests. This record also has the off-diagonal terms, which usually narrow the gaps of Lu's oxides. With them and with spin–orbit coupling, in one compound of Lu, G₀W₀ from r²SCAN was 0.1 eV (1%) wider than the one measured band gap, of 5.79 eV. In our tests on nine simple compounds of Tl, Pb or Bi, with an extrapolated basis, G₀W₀ from r²SCAN was 0.3 eV too wide on average with spin–orbit coupling."}, "notes": ["For the gap with spin–orbit coupling, each band edge is moved as the coupling moves it in r²SCAN.", "r²SCAN puts lutetium's filled 4f level too high, so the change that the coupling makes there may be far too large.", "Excitons absorb light below this gap: by some tens of meV in a covalent semiconductor, by up to several tenths of an eV in an oxide, and by 1 to 4 eV where molecular ions or separate groups, such as NO₂⁻ or VO₄³⁻, hold them.", "Coordinates of k are in the reciprocal axes of the conventional cell."], "caution": "The crystal's structure or ground state is in some doubt; see the notes after the results.", "structure": {"cell": {"a": 5.955, "c": 14.895}, "sites": [["Lu", "6a", 0, 0, 0], ["Bi", "6a", 0, 0, 0.2121], ["O", "18b", 0.0369, 0.4258, 0.2755]], "relaxed_in": "r²SCAN", "starting_structure": "a calculated one from the Materials Project"}, "values": {"band_gap_eV": 4.59, "gap_type": "indirect", "valence_top_at": "zone-boundary point k = (0, 0, 1.5)", "conduction_bottom_at": "zone-boundary point k = (0, 0.5, 1)", "least_direct_gap_eV": 4.8, "least_direct_gap_at": "zone-boundary point k = (0, 0.5, 1)", "numerical_error_eV": 0.25, "quasiparticle_weight_at_valence_top": 0.76, "quasiparticle_weight_at_conduction_bottom": 0.82, "gap_between_the_same_states_in_r²SCAN_eV": 3.48, "gap_between_the_same_states_with_bare_exchange_eV": null, "band_gap_with_spin_orbit_eV": 4.12, "conduction_bottom_with_spin_orbit_at": "near k = (0.12, 0.44, 1)", "least_direct_gap_with_spin_orbit_eV": 4.25}, "ground_state": {"method": "r²SCAN", "program": "dft", "energy_above_hull_meV_per_atom": 42, "band_gap_eV": 3.48, "band_gap_with_spin_orbit_eV": 2.98, "magnetic_order": "none"}, "notes_on_the_results": {"notes": ["On 50 k-points, with the screening and the empty bands cut off at 100 eV, G₀W₀'s gap is an unconverged 4.35 eV between the two states that form the edges with the basis correction, but before the bands mix. Extrapolating the mesh, from 16 and 50 points, changes that by −0.02 eV. The DFT code's own correction for the incomplete basis, taken from two further runs on that finer mesh, one without it and one with it and with the program's own choice of bands and screening cutoff, changes it by +0.37 eV. The self-energy's off-diagonal terms, which let the bands mix, are from one more run on that mesh, and change the gap by −0.11 eV. An edge lies between the mesh's points, where the correction is interpolated. The numerical error is about ±0.25 eV, mostly from the basis. The basis's share of that error isn't measured for this crystal, but is taken as 40% of the correction, and at least 0.25 eV. That of the mixing isn't estimated, and is left out.", "An edge lies at a k-point that only the coarser mesh has, so the gap with bare exchange isn't given.", "Where r²SCAN mixes Lu's filled 4f levels into the valence top, the off-diagonal terms can undo part of that and raise the top, though no second code has checked by how much.", "The weights Z, the gaps between the same states and any remark on the bands' order are for the states before they mix.", "The compact f levels of Lu converge very slowly with the basis in GW, so where they form a band edge, the gap rests on the DFT code's correction for that basis, and may be off by a few tenths of an eV. Its accuracy isn't established for Lu, where the error may be larger.", "The quasiparticle equation is linearised, but for the off-diagonal terms' effect, which is the difference between its roots with and without them. The weights Z are from the runs without the basis correction.", "The DFT code gives the quasiparticle levels and their correction for the basis, and our own scripts extrapolate them in k-points and interpolate them onto a denser mesh of k-points.", "The remaining notes are on the crystal's structure and ground state.", "Another structure of this formula, one built by analogy in space group C2/c, lies 11 meV per atom below the crystal."]}, "run_times": {"this_property": ["G₀W₀@r²SCAN quasiparticle energies with their ground state, 2 runs (10 atoms, 404 bands, 100 eV screening cutoff): 20 s (16 k-points) and 88 s (50 k-points) on 4 vCPUs (AMD EPYC).", "r²SCAN single point with band energies, 2 runs (10 atoms, 4×4×4 k-mesh): 7 s (bands at 3 k-points) and 8 s (bands at 10 k-points) on 4 vCPUs.", "G₀W₀@r²SCAN quasiparticle energies without the basis correction, with their ground state (10 atoms, 50 k-points, 404 bands, 100 eV screening cutoff): 57 s on 4 vCPUs (Intel Xeon).", "G₀W₀@r²SCAN quasiparticle energies with the basis correction, with their ground state (10 atoms, 50 k-points, 292 bands, 100 eV screening cutoff): 64 s on 4 vCPUs (Intel Xeon).", "G₀W₀@r²SCAN quasiparticle energies with the basis correction and off-diagonal terms, with their ground state (10 atoms, 50 k-points, 292 bands, 100 eV screening cutoff): 3.2 min on 4 vCPUs (Intel Xeon).", "r²SCAN+SOC single point with band energies (10 atoms, 4×4×4 k-mesh, with a search for the band edges over many further k-points): 38 s on 4 vCPUs (Intel Xeon Platinum 8488C).", "Together these used 32 vCPU-minutes."]}}